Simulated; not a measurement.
{"formula": "CrAsO4", "space_group": "Pnma", "property": "core-level shift in X-ray photoemission", "of": {"line": "Cr 2p", "reference": "chromium, in space group 229"}, "method": {"name": "r²SCAN without a U or spin–orbit coupling, with a core electron lifted to the lowest empty level on one atom in a supercell of 96 atoms, and the valence electrons relaxed (ΔSCF). Our own script subtracts the reference crystal's result", "program": "VASP 6.6.1, with our DFT code and pydefect 0.10.1 for a charged supercell's images", "known_error": "Our only tests on magnets were ten lines of Fe, Co, Ni, NiO, Co₃Sn₂S₂, CuBi₂O₄ and VN (to which r²SCAN gives moments), of which divalent Cu's lay 1.9 eV below the measured one with the electron lifted as here, and the others from 0.7 below to 0.4 above, while in ionic oxides without moments most lines were about 1 eV too high."}, "notes": ["Counted from the valence band's top, as the known error's measurements of such crystals are too, a shift tells as much of that top as of the atom's charge. Counted from the Fermi level, as most spectra are, the line would lie higher by up to that top's real distance from the conduction band. The top is r²SCAN's, whose error differs between kinds of state, so a small shift between two crystals with unlike tops may be the functional's.", "A positive shift is a higher binding energy than the reference's. The initial-state part is from the level's depth in the ground state, and the screening part is positive where the hole is screened less well than in the reference. Satellites, vibrations and surfaces are left out.", "The reference was calculated at its measured structure.", "The remaining notes are on the crystal's structure and ground state.", "A real form can lie above another if it is made at high pressure or temperature. DFT can also misrank two forms, as r²SCAN puts rutile above anatase, and hcp Co above bcc.", "In our tests on oxides, the gap in r²SCAN with a U missed measured ones by 0.5 eV on average, and was about as often too wide as too narrow.", "r²SCAN+U can choose the wrong magnetic order, or give one to a crystal that really has none."], "caution": "The crystal's structure or ground state is in some doubt; see the notes after the results.", "values": {"binding_energy_from_the_valence_band_top_eV": 574.7, "binding_energy_shift_eV": null, "initial_state_part_eV": null, "screening_part_eV": null, "counted_from": "the valence band's top", "reference_counted_from": "the Fermi level"}, "structure": {"cell": {"a": 8.991, "b": 6.28, "c": 4.778}, "sites": [["Cr", "4a", 0, 0, 0], ["As", "4c", 0.1807, 0.25, 0.4775], ["O", "4c", 0.1144, 0.25, 0.8162], ["O", "4c", 0.3707, 0.25, 0.4125], ["O", "8d", 0.1253, 0.0246, 0.3267]], "relaxed_in": "r²SCAN+U (U = 1 eV on Cr)", "starting_structure": "a calculated one from the Materials Project"}, "ground_state": {"method": "r²SCAN+U", "program": "our DFT code", "energy_above_hull_meV_per_atom": 19, "magnetic_order": "ferromagnetic", "kind_of_order_is_decided_in_this_method": false}, "notes_on_the_results": {"notes": ["The spins were started in the crystal's ferromagnetic order, but without its U. The reference, chromium, is calculated with no moments allowed, so any shift includes what the moments themselves do. Any shift or part of it that depends much on that choice is left out. The binding energy depends on it by as many eV as the shift does. The calculated moment on Cr, if it is real, would split the line into a multiplet. That is left out, since the level is averaged over both spins, so a spectrum's tallest peak may lie elsewhere. The hole changes its atom's valence moment from 2.4 to 3.4 μB. A real line then has satellites, and this is the energy of its best screened part.", "In r²SCAN, whose gaps are usually too narrow, the hole pulls an empty level down to the valence band, and electrons fall into it. That makes the energy less sure than usual. With the core electron taken out, the supercell's charge then spreads through that band, and a point charge's correction for its periodic images doesn't apply. So the energy is a neutral supercell's, in which the core electron stays, and which has no such correction. That stands for photoemission with the lowered level filled, since taking an electron from the valence band's top, far from the hole, costs nothing on this scale. If a real hole pulls such a level down too, its line has satellites, and this is the energy of its best screened part.", "The level's depth is from the crystal's own cell, and the screening part from two runs of the supercell with the same settings, with the hole and without. There the hole's atom is a species of its own, and the others may have softer PAW files. The neutral supercell was run beside a charged one, and is taken since its energy is lower than that one's with the correction. Its valence band's top is placed by a further run of the crystal's own cell, with the other atoms' PAW files.", "The remaining notes are on the crystal's structure and ground state.", "The crystal lies 19 meV per atom above another structure of this formula, one from our own calculations in space group Pbcn.", "The magnetic order is undecided, since the lowest states are too close to rank with confidence.", "The gap depends on the order: in r²SCAN+U and on the same k-points, another state, with opposed spins and no net moment, has a gap that is 0.28 eV wider."]}, "run_times": {"this_property": ["Our DFT code, PBEsol+U DFPT permittivity and Born charges with their ground state (24 atoms, 72 k-points, further k-points of its own for the field's response, spin-polarised): 55 s on 16 vCPUs (AMD EPYC).", "pydefect, image-charge correction: 2 s on 4 vCPUs (AMD EPYC).", "Its runs, timed or not, include those on its reference."]}}